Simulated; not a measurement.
{"formula": "RhSbTe", "space_group": "P2_13", "property": "large polarons", "method": {"name": "r²SCAN, by Fröhlich's model and Feynman's solution of it, from the band masses, the Born charges and the vibrations at Γ", "program": "dft", "known_error": "In our tests on six simple semiconductors and halides, the electrons' coupling lay within 20% of the value that follows from measurements in five (listed by Devreese, arXiv:cond-mat/0004497) and was half of it in CuCl (whose measured phonon we took from memory), and holes, edges of d or f bands and compounds of Pb, Bi or Po weren't tested."}, "notes": ["Spin–orbit coupling is left out. Where an edge is made of the levels of Sb or Te, other than s levels, it can change that carrier's mass severalfold, and the other values change with the mass.", "Masses are in electron masses, at the polar phonons' energy from each band edge, and α is the Fröhlich coupling. The model leaves out short-range forces, which can trap a carrier whatever its α.", "Here k is in the reciprocal vectors of the cell that is given."], "caution": "Some of these results are doubtful; see the notes after them.", "structure": {"cell": {"a": 6.448}, "sites": [["Rh", "4a", 0.0021, 0.0021, 0.0021], ["Sb", "4a", 0.6266, 0.6266, 0.6266], ["Te", "4a", 0.3738, 0.3738, 0.3738]], "relaxed_in": "r²SCAN", "starting_structure": "a calculated one from the Materials Project"}, "values": {"electron_frohlich_coupling": 0.313, "electron_polaron_binding_meV": 8.0, "electron_polaron_mass_m_e": 1.7, "hole_frohlich_coupling": 0.121, "hole_polaron_binding_meV": 3.1, "hole_polaron_mass_m_e": 0.28, "mean_longitudinal_polar_phonon_meV": 25}, "ground_state": {"method": "r²SCAN", "program": "dft", "energy_above_hull_meV_per_atom": 0, "magnetic_order": "none"}, "notes_on_the_results": {"notes": ["ε∞ is 23.16 and ε₀ is 29.5, and 1/ε∞ − 1/ε₀, as a mean over directions, is 0.00924. The longitudinal polar modes that screen most lie between 18 and 29 meV.", "Electrons, at a point near k = (0.08, 0.04, 0.02): the conductivity mass is 1.6, and α uses ⟨√m⟩² = 2.1, over 2 bands. Summed over the polar modes, α is 0.31, and with a mean phonon of 25 meV the length √(ħ/2mω) is 8.4 Å. The polaron is bound by 8.0 meV, and its mass is 1.7. By direction and band, the masses run from about 0.62 to 4.7 or more, so one mass stands for them only roughly.", "Holes, at a point near k = (0.33, 0, 0.31): the conductivity mass is 0.28, and α uses ⟨√m⟩² = 0.32. Summed over the polar modes, α is 0.12, and with a mean phonon of 25 meV the length √(ħ/2mω) is 21.8 Å. The polaron is bound by 3.1 meV, and its mass is 0.28.", "Each band within 0.12 eV of an edge is calculated out to 0.4 Å⁻¹ from it, and interpolated smoothly between the calculated directions. The conductivity mass is from the carriers' mean squared speed in those bands, by Boltzmann's weights. Their kT is set to two fifths of the phonons' energy, so that a parabolic band's current would be carried at that energy.", "For the coupling and the range of masses, a band is taken as a parabola in each direction, which understates α and the polaron's mass where it flattens further out. Where it doesn't reach the phonons' energy, the parabola is fitted where it comes nearest to that, and is rough. In the coupling, a split-off band counts by its Boltzmann factor at 300 K, or is left out if it's over 0.04 eV away and flat in some direction. A polaron's mass is the conductivity mass times the factor that Feynman's whole solution gives for the ellipsoid that best fits its band.", "With so narrow a calculated gap, ε∞ and a light band's mass can be far off, and the polarons' values with them.", "The remaining notes are on the crystal's structure and ground state.", "Without spin–orbit coupling, a narrow gap in r²SCAN of a compound of Sb, Te, Hg or Tl can be too wide as well as too narrow."]}, "run_times": {"this_property": ["r²SCAN DFPT Γ-point phonons, permittivity and Born charges with their ground state (12 atoms, 128 k-points, further k-points of its own for the field's response): 7 s on one H100 GPU.", "r²SCAN single point with band energies, 2 runs (12 atoms, 5×5×5 k-mesh): 25 s (bands at 197 k-points) and 35 s (bands at 393 k-points) on 16 vCPUs (AMD EPYC).", "r²SCAN single point with band energies, 5 runs (12 atoms, 5×5×5 k-mesh): from 11 s (bands at 2 k-points) to 18 s (bands at 15 k-points) on 4 vCPUs (AMD EPYC), summing to 67 s.", "r²SCAN single point with band energies (12 atoms, 5×5×5 k-mesh, bands at 393 k-points): 2.5 min on 4 vCPUs (Intel Xeon).", "Together these used 31 vCPU-minutes and 7 s of an H100."]}}